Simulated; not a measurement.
{"formula": "YMoN3", "space_group": "Cmcm", "property": "orbital make-up of the electronic states", "method": {"name": "r²SCAN, with Löwdin's projections of the states", "program": "our DFT code", "known_error": "In our tests on 61 crystals, our DFT code and VASP agreed within 0.05 eV on a centre and 1 point on a share nine times in ten, but another choice of orbitals often changes a share by 10 to 60% of itself, and typically moves a centre by 0.1 eV, or by 0.3 for an early metal's d and 0.7 for a metal's p."}, "notes": ["Our DFT code projects the states on free atoms' orbitals, made orthogonal by Löwdin's method, and our own script averages over energy, so counts and shares are approximate.", "A shell's centre is the mean energy of the middle 80% of its filled states, over all its element's atoms, and its marks are the means around their 10% and 90% points. Its count includes its share of the bonds, so a formally empty shell has one too.", "What a shell has below the lowest energy that is counted, as in the 2s bands of N, O and F, is left out, so its count can be short.", "Energies are from the valence-band top, and states are counted down to −12 eV. A shell may have gaps between its marks, so its centre is a mean and needn't be a level. Weight in a distant band can pull a mark far out, and the centre too.", "The shares of the highest filled and the lowest empty state are means over any states that are degenerate with them. Those within 0.3 eV can differ, since a flatter band nearby can outweigh that state.", "The rest of the states lies in shells that aren't named, such as most elements' outer s, or in no orbital, as between the atoms. Most metals' empty p shells aren't projected on, so their neighbours' counts and shares take in part of that weight.", "The d shell of Y is wide enough to take in part of the neighbours' states, so its weight in the filled states can be too high."], "structure": {"cell": {"a": 3.435, "b": 13.099, "c": 6.018}, "sites": [["Y", "4c", 0, 0.1839, 0.25], ["Mo", "4c", 0, 0.4283, 0.25], ["N", "4c", 0, 0.9964, 0.25], ["N", "8f", 0, 0.3401, 0.0191]], "relaxed_in": "r²SCAN", "starting_structure": "a calculated one from the Alexandria database"}, "values": {"filled_shells": {"Y 4d": {"electrons_per_atom": 1.3, "centre_eV": -3.46, "lower_mark_eV": -5.0, "upper_mark_eV": -1.6}, "Mo 4d": {"electrons_per_atom": 3.8, "centre_eV": -4.41, "lower_mark_eV": -5.3, "upper_mark_eV": -2.7}, "N 2p": {"electrons_per_atom": 4.0, "centre_eV": -3.06, "lower_mark_eV": -5.1, "upper_mark_eV": -1.1}}, "shares_within_0.3_eV_of_the_valence_band_top_percent": {"N 2p": 92, "Mo 4d": 3, "Y 4d": 2, "the rest": 3}, "shares_within_0.3_eV_of_the_conduction_band_bottom_percent": {"Mo 4d": 64, "N 2p": 18, "Y 4d": 13, "the rest": 4}, "shares_of_the_highest_filled_state_percent": {"N 2p": 96, "the rest": 3}, "shares_of_the_lowest_empty_state_percent": {"Mo 4d": 68, "N 2p": 16, "Y 4d": 12, "the rest": 4}}, "ground_state": {"method": "r²SCAN", "program": "our DFT code", "energy_above_hull_meV_per_atom": 16, "magnetic_order": "none"}, "notes_on_the_results": {"notes": ["The remaining notes are on the crystal's structure and ground state.", "The crystal lies 16 meV per atom above another structure of this formula, one from the Materials Project in space group C2/c.", "At its size, the gap in r²SCAN is typically 20 to 40% too narrow, by our tests, and can be under half the real one."]}, "run_times": {"this_property": ["Our DFT code, r²SCAN single point with density of states (10 atoms, 405 k-points, 2,601-point k-mesh for the density of states): 18 s on 16 vCPUs (AMD EPYC)."]}}